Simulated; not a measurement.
{"formula": "CuPt2S4", "space_group": "P2/m", "property": "electric field gradients and quadrupole couplings", "method": {"name": "r²SCAN", "program": "dft", "known_error": "In our tests on 74 crystals, 83 quadrupole couplings of various elements lay typically 10% from the measured ones, and within 25% four times in five, though small ones can be far off."}, "notes": ["The gradients are for atoms at rest. Vzz is the tensor's principal value of largest size. A coupling is the size of eQVzz/h, for the isotope's tabulated quadrupole moment Q (Stone, IAEA, INDC(NDS)-0833, 2021). A site's number counts its element's sites in the structure's order.", "Spin–orbit coupling is left out, which can move the gradients at and beside Pt. In our tests it moved some heavy elements' by next to nothing, and Bi's in Bi₂Se₃ by over half.", "The remaining notes are on the crystal's structure and ground state.", "r²SCAN puts Cu's and Ag's filled d levels too high, so such a compound's gap is typically 0.6 to 1.1 eV too narrow, and can close."], "caution": "Some of these results are doubtful; see the notes after them.", "structure": {"cell": {"a": 6.231, "b": 6.931, "c": 6.417, "beta": 115.22}, "sites": [["Cu", "2m", 0.1607, 0, 0.3573], ["Pt", "1b", 0, 0.5, 0], ["Pt", "1h", 0.5, 0.5, 0.5], ["Pt", "2j", 0.5, 0.2484, 0], ["S", "2m", 0.247, 0, 0.755], ["S", "2n", 0.2367, 0.5, 0.783], ["S", "4o", 0.2833, 0.2676, 0.2308]], "relaxed_in": "r²SCAN", "starting_structure": "a calculated one from the Materials Project"}, "values": {"sites": {"Cu": {"Vzz_1e21_V_per_m2": -1.63, "asymmetry": 0.88, "Vzz_axis": "at 81° to its shortest bond (to S)", "isotope": "63Cu", "quadrupole_coupling_size_MHz": 8.69, "highest_NQR_line_MHz": 4.88}, "Pt1": {"Vzz_1e21_V_per_m2": null}, "Pt2": {"Vzz_1e21_V_per_m2": null}, "Pt3": {"Vzz_1e21_V_per_m2": null}, "S1": {"Vzz_1e21_V_per_m2": -12.9, "asymmetry": 0.05, "isotope": "33S", "quadrupole_coupling_size_MHz": 21.6, "highest_NQR_line_MHz": 10.8}, "S2": {"Vzz_1e21_V_per_m2": -5.77, "asymmetry": 0.25, "isotope": "33S", "quadrupole_coupling_size_MHz": 9.68, "highest_NQR_line_MHz": 4.89}, "S3": {"Vzz_1e21_V_per_m2": -4.74, "asymmetry": 0.87, "isotope": "33S", "quadrupole_coupling_size_MHz": 7.95, "highest_NQR_line_MHz": 4.44}}}, "ground_state": {"method": "r²SCAN", "program": "dft", "energy_above_hull_meV_per_atom": 0, "magnetic_order": "none"}, "notes_on_the_results": {"notes": ["In 10²¹ V/m², Vzz comes out as −10.3 (asymmetry 0.23) at Pt1, +16.0 (asymmetry 0.20) at Pt2 and −4.98 (asymmetry 0.78) at Pt3. That isn't given as a value, since it's what is left of large parts that cancel, on which our codes have disagreed.", "By Löwdin's projections, Cu's d orbitals hold 9.74 electrons, and dxy + dx²−y² − (dxz + dyz)/2 − dz² is −0.05, with z along the axis of Vzz. These counts move charge from anions to cations, so they compare only between sites with like neighbours, and to about 0.03 electron. A positive imbalance makes Vzz more positive, but uneven p orbitals, which aren't counted, often outweigh it.", "Where the asymmetry is near 1, Vzz's sign and axis say little."]}, "run_times": {"this_property": ["r²SCAN single point with electric field gradients (14 atoms, 168 k-points): 6 s on 16 vCPUs (AMD EPYC).", "r²SCAN single point (14 atoms, 168 k-points): 8 s on 16 vCPUs (AMD EPYC).", "Together these used 3.7 vCPU-minutes."]}}